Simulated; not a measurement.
{"formula": "Cs2RbNpCl6", "space_group": "P2_1/c", "property": "relaxed structure and formation energy", "method": {"name": "r²SCAN+rVV10", "program": "dft", "known_error": "On compounds of Pa to Cm in our tests, with or without rVV10, it missed over 50 measured formation enthalpies by 0.07 to 0.08 eV per atom and 147 volumes by 2.2% on average."}, "notes": ["A learned potential took the relaxation's first steps, and DFT finished it. No distortion of lower symmetry was looked for, except any that an order of spins or orbitals brings, so the crystal may be unstable against one.", "The values with spin–orbit coupling rest on a further run, with no atom moved and the spins started along c. All the others leave it out. With Pa to Cm we haven't tested the coupling's effect on the formation energy against measurement, and it can differ much between functionals and between programs.", "The hull is built from a list of measured and predicted phases of these elements, in the same method. Most of those were relaxed by a learned potential and then loosely by DFT, which in a few left the potential's cell as it was.", "In our tests the cohesive energies of Th to Cm missed by up to 1 eV per atom.", "A label such as Cl1 counts that element's sites, in the structure's order.", "The formation energy is relative to bcc Cs, bcc Rb, α-Np and Cl₂ molecules.", "Our list of phases has no other structure of this formula, so none was compared.", "A partly filled 5f shell has several states in r²SCAN, and a calculation can end in one that is up to 0.1 eV per atom above the lowest, with another gap and another ranking of the magnetic orders.", "The moments on neptunium are the spins alone, without the orbital moment, which opposes the spin and is usually as large or larger. The real moments on neptunium, and their order, may be quite different, or they may vanish.", "Neptunium has no stable isotope, so this crystal is radioactive.", "With spin–orbit coupling a gap in r²SCAN+rVV10 is usually too narrow, so it needn't be nearer the real one than the gap without.", "r²SCAN+rVV10 can choose the wrong magnetic order, or give one to a crystal that really has none."], "caution": "Some of these results are doubtful; see the notes after them.", "values": {"formation_energy_eV_per_atom": -2.415, "energy_above_hull_meV_per_atom": 29, "cohesive_energy_eV_per_atom": 3.93, "band_gap_eV": 1.9, "gap_is_direct": false, "least_direct_gap_eV": 1.92, "density_g_per_cm3": 3.63, "volume_Å3_per_atom": 36.64, "magnetic_order": "ferromagnetic", "kind_of_order_is_decided_in_this_method": false, "net_moment_μB_per_formula_unit": 4.0, "formation_energy_with_spin_orbit_eV_per_atom": -2.391, "band_gap_with_spin_orbit_eV": 1.75, "dimensions_of_bonding": 3, "is_polar": false, "nearest_neighbours_Å": {"Np–Cl": 2.73, "Rb–Cl": 3.15, "Cs–Cl": 3.45}, "neighbours": {"Cs": "8 Cl at 3.45 to 3.89 Å [1 more Cl at 4.43 Å]", "Rb": "6 Cl (2 at 3.15, 2 at 3.19 and 2 at 3.20 Å) [RbCl₆ octahedron, angles 86 to 94°]", "Np": "6 Cl (2 at 2.73, 2 at 2.74 and 2 at 2.75 Å) [NpCl₆ octahedron]", "Cl1": "1 Np at 2.74 Å, 1 Rb at 3.20 Å and 3 Cs (1 at 3.45, 1 at 3.72 and 1 at 3.89 Å)", "Cl2": "1 Np at 2.75 Å, 1 Rb at 3.19 Å and 3 Cs (1 at 3.51, 1 at 3.76 and 1 at 3.89 Å)", "Cl3": "1 Np at 2.73 Å, 1 Rb at 3.15 Å and 2 Cs at 3.45 and 3.46 Å"}, "lowest_mixture_of_other_formulas": [{"formula": "Cs2NpCl5", "space_group": "Pnma", "share_of_atoms": 0.4, "formation_energy_eV_per_atom": -2.477, "structure_is_by_analogy": true}, {"formula": "Rb2NpCl5", "space_group": "Pnma", "share_of_atoms": 0.4, "formation_energy_eV_per_atom": -2.46, "structure_is_by_analogy": true}, {"formula": "CsCl", "space_group": "Pm-3m", "share_of_atoms": 0.2, "formation_energy_eV_per_atom": -2.341, "structure_is_from": "the Materials Project"}], "energy_above_that_mixture_meV_per_atom": 29}, "structure": {"cell": {"a": 7.676, "b": 8.409, "c": 13.612, "beta": 123.48}, "sites": [["Cs", "4e", 0.2248, 0.0729, 0.7523], ["Rb", "2a", 0, 0, 0], ["Np", "2d", 0.5, 0, 0.5], ["Cl", "4e", 0.1622, 0.1751, 0.4556], ["Cl", "4e", 0.2851, 0.7189, 0.4527], ["Cl", "4e", 0.3602, 0.0324, 0.2679]], "relaxed_in": "r²SCAN+rVV10", "before_relaxation": {"source": "a calculated one from the Alexandria database", "space_group": "P2_1/c", "cell": {"a": 8.044, "b": 8.448, "c": 14.06, "beta": 124.87}, "sites": [["Cs", "4e", 0.2317, 0.0608, 0.7509], ["Rb", "2a", 0, 0, 0], ["Np", "2d", 0.5, 0, 0.5], ["Cl", "4e", 0.1789, 0.1837, 0.4524], ["Cl", "4e", 0.2725, 0.7289, 0.4474], ["Cl", "4e", 0.3688, 0.0375, 0.2732]]}}, "notes_on_the_results": {"notes": ["The magnetic order is undecided, since the lowest states are too close to rank with confidence. The spins lie 7.7 Å or more apart and hardly couple, so they would be paramagnetic at all but the lowest temperatures.", "The band gap is indirect, from Γ to the zone-boundary point k = (0.5, 0, 0). Both edges of the gap belong to the majority spin. The least direct gap within one spin lies at Γ. r²SCAN puts the filled 5f levels of neptunium too high and the empty ones too low, so the real gap may be much wider than r²SCAN's, as it was by 1.5 to 2 eV in our tests of three dioxides. Here k is in the reciprocal axes of the conventional cell."]}, "run_times": {"relaxation_and_ground_state": ["The learned potential PET-OMat, first guess at the structure, which DFT may not use (20 atoms): 8 s on 4 vCPUs (Intel Xeon).", "r²SCAN+rVV10 single point, 9 runs (spin-polarised): from 19 s (20 atoms, 12 k-points, light settings) to 10 min (20 atoms, 18 k-points) on 16 vCPUs, summing to 17 min.", "r²SCAN+rVV10 relaxation, with its SCF unconverged (20 atoms, 18 k-points, spin-polarised): 2.4 min on 16 vCPUs (AMD EPYC).", "r²SCAN+rVV10 relaxation, 4 runs (spin-polarised): from 2.5 min (20 atoms, 64 k-points, 2 steps) to 21 min (20 atoms, 18 k-points, 12 steps) on 16 vCPUs (AMD EPYC), summing to 30 min.", "r²SCAN+rVV10 single point with band energies, 3 runs (20 atoms, spin-polarised): from 56 s (12 k-points, bands at 15 k-points) to 3.8 min (64 k-points, bands at 55 k-points) on 16 vCPUs, summing to 6.4 min.", "r²SCAN+rVV10+SOC single point with band energies, 2 runs (20 atoms, 12 k-points): 6.3 min (bands at 15 k-points) and 18 min (with a search for the band edges over many further k-points) on 16 vCPUs (AMD EPYC).", "Together these used 21 vCPU-hours."]}}